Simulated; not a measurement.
{"formula": "Hf3RhPd2Al3", "space_group": "P-62m", "property": "relaxed structure and formation energy", "method": {"name": "r²SCAN", "program": "dft", "known_error": "On alloys and other crystals with few anions or none in our tests, it missed measured formation enthalpies by 0.05 eV per atom and volumes by 1.5% on average. Its competing phases and elements may have used any of our builds. Put on one zero, their energies agreed within 0.13 meV per atom in nine of ten, but about one magnetic run in fifty ended in another state."}, "notes": ["A learned potential took the relaxation's first steps, and DFT finished it. No distortion of lower symmetry was looked for, except any that an order of spins or orbitals brings, so the crystal may be unstable against one.", "The values with spin–orbit coupling rest on a further run, with no atom moved. All the others leave it out.", "The hull is built from a list of measured and predicted phases of these elements, in the same method. Most of those were relaxed by a learned potential and then loosely by DFT, which in a few left the potential's cell as it was.", "In our tests the cohesive energies of 22 transition metals missed by 0.4 eV per atom on average, and a compound carries its elements' errors in proportion.", "The states at the Fermi level are averaged over about 0.1 eV.", "The formation energy is relative to hcp Hf, fcc Rh, fcc Pd (ferromagnetic in r²SCAN, unlike the real metal; the moments lower that metal by about 10 meV per Pd atom) and fcc Al.", "Our list of phases has no other structure of this formula, so none was compared."], "structure": {"cell": {"a": 7.146, "c": 3.494}, "sites": [["Hf", "3f", 0.3997, 0, 0], ["Rh", "1a", 0, 0, 0], ["Pd", "2d", "1/3", "2/3", 0.5], ["Al", "3g", 0.7436, 0, 0.5]], "relaxed_in": "r²SCAN", "before_relaxation": {"source": "a calculated one from the Open Quantum Materials Database", "space_group": "P-62m", "cell": {"a": 7.227, "c": 3.45}, "sites": [["Hf", "3f", 0.3964, 0, 0], ["Rh", "1a", 0, 0, 0], ["Pd", "2d", "1/3", "2/3", 0.5], ["Al", "3g", 0.7402, 0, 0.5]]}}, "values": {"formation_energy_eV_per_atom": -0.8, "energy_above_hull_meV_per_atom": 22, "cohesive_energy_eV_per_atom": 5.63, "band_gap_eV": 0.0, "states_at_fermi_level_per_eV_per_atom": 0.62, "unenhanced_sommerfeld_coefficient_mJ_per_K2_per_mol_of_atoms": 1.46, "density_g_per_cm3": 10.02, "volume_Å3_per_atom": 17.17, "magnetic_order": "none", "formation_energy_with_spin_orbit_eV_per_atom": -0.801, "band_gap_with_spin_orbit_eV": 0.0, "states_at_fermi_level_with_spin_orbit_per_eV_per_atom": 0.57, "dimensions_of_bonding": 3, "is_polar": false, "nearest_neighbours_Å": {"Rh–Al": 2.53, "Pd–Al": 2.7, "Hf–Pd": 2.8}, "neighbours": {"Hf": "4 Pd at 2.80 Å, 1 Rh at 2.86 Å, 6 Al (2 at 3.02 and 4 at 3.05 Å) and 2 Hf at 3.49 Å", "Rh": "6 Al at 2.53 Å and 3 Hf at 2.86 Å", "Pd": "3 Al at 2.70 Å and 6 Hf at 2.80 Å", "Al": "2 Rh at 2.53 Å, 2 Pd at 2.70 Å and 6 Hf (2 at 3.02 and 4 at 3.05 Å)"}, "shortest_distances_of_other_pairs_Å": {"Al–Al": 3.17, "Rh–Rh": 3.49, "Pd–Pd": 3.49}, "lowest_mixture_of_other_formulas": [{"formula": "HfPdAl", "space_group": "P-62c", "share_of_atoms": 0.5, "formation_energy_eV_per_atom": -0.77, "structure_is_by_analogy": true}, {"formula": "Hf3Rh2PdAl3", "space_group": "P-62m", "share_of_atoms": 0.5, "formation_energy_eV_per_atom": -0.875, "structure_is_from": "OQMD"}], "energy_above_that_mixture_meV_per_atom": 22}, "notes_on_the_results": {"notes": ["No lower state came from starting with parallel spins."]}, "run_times": {"relaxation_and_ground_state": ["The learned potential PET-MAD, first guess at the structure, which DFT may not use (9 atoms): 11 s on 4 vCPUs (AMD EPYC).", "r²SCAN single point, 5 runs (9 atoms): from 10 s (250 k-points, light settings) to 33 s (735 k-points) on 4 vCPUs (AMD EPYC), summing to 95 s.", "r²SCAN relaxation (9 atoms, 275 k-points, 4 steps): 25 s on 4 vCPUs (AMD EPYC).", "r²SCAN relaxation (9 atoms, 735 k-points, 7 steps): 18 s on 16 vCPUs (AMD EPYC).", "r²SCAN single point with band energies (9 atoms, 396 k-points, bands at 140 k-points): 13 s on 16 vCPUs (AMD EPYC).", "r²SCAN single point with density of states (9 atoms, 144 k-points, 1,152-point k-mesh for the density of states): 22 s on 4 vCPUs (AMD EPYC).", "r²SCAN+SOC single point with density of states (9 atoms, 144 k-points, 1,152-point k-mesh for the density of states): 22 s on 16 vCPUs (AMD EPYC).", "Together these used 24 vCPU-minutes."]}}